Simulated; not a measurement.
{"material": "amorphous Zr₇₇Ge₅Te₁₈ oxide", "nominal_atomic_percent": {"Ge": 1.67, "O": 66.67, "Te": 6.0, "Zr": 25.67}, "how_its_cells_were_made": "The learned potential PET-MAD-S 1.6 cooled 6 melts of about 100 atoms (starting temperature 3300 to 4100 K) at 73 to 240 K/ps, with its pressure corrected to DFT's, to 45% of their starting temperature, and then to 300 K in a few ps. VASP, in r²SCAN+rVV10 without spin, then relaxed each glass's atoms and volume at 0 K. Springs kept the hot anions from pairing. So fast a quench leaves more disorder than a real glass has, and the composition may really crystallise or unmix.", "cells": 6, "density": {"method": "The volume that VASP's r²SCAN+rVV10 gave after the learned potential's quench.", "known_error": "It was 4% from the measured density (root mean square) in 45 oxide glasses and dense films.", "g_per_cm3": 5.34}, "thermal_conductivity": {"method": "Calculated by the harmonic theory of Allen and Feldman, in r²SCAN+rVV10 without spin, by our plane-wave PAW DFT code. That relaxed each cell's atoms again at its volume, to 0.003 eV/Å, and found its force constants by perturbation theory, at 500 eV and Γ. They were interpolated to 4×4×4 wavevectors, with the long-ranged forces of the Born charges. A mode's diffusivity sums its couplings to the others by the heat flux, and we gave that sum's delta function a Gaussian's standard deviation of 1.1 meV, which is four spacings of the lower half of the modes. The modes have Bose–Einstein statistics, and the structure is frozen at every temperature. Anharmonicity, the long free paths of sound waves, any electrons' heat and a film's interfaces are left out.", "known_error": "It usually reads low, and it failed its check on films. For about 55 bulk oxide glasses at room temperature, it gave a median 0.8 of the measured value, and 0.65 to 1.1 for eight in ten. About a quarter of those were measured as diffusivities, which we multiplied by our own heat capacities. For 19 oxide and nitride films the median was 0.8 too, but that range was 0.5 to 1.6, and it predicted the changes between one laboratory's films no better than assuming none. In–Zn and In–Ga–Zn oxides read 0.45 to 0.75, and no oxide of Hf or Zr could be checked. Other temperatures are nearly unchecked, and the cold values can be much lower still, as Si₃N₄'s was at 100 K.", "numerical_tests": "In tests on three to fourteen oxide cells each, other k-points, a higher cutoff or HSE06 moved the value at 300 K by under 2%. Twice the atoms moved Al₂O₃'s by 2%, and SiO₂'s by −1 ± 8%. VASP's force constants, with our own sum, agreed within 3% in two cells.", "cautions": ["Some of these results are doubtful; see the notes after them."], "at_300_k_w_per_m_k": 0.853, "its_standard_error_over_the_cells": 0.01, "by_cell_at_300_k_w_per_m_k": {"1": 0.88, "2": 0.89, "3": 0.816, "4": 0.864, "5": 0.808, "6": 0.863}, "thermal_diffusivity_at_300_k_mm2_per_s": 0.362, "by_temperature_w_per_m_k": {"100 K": 0.421, "150 K": 0.589, "200 K": 0.709, "250 K": 0.793, "300 K": 0.853, "400 K": 0.928, "500 K": 0.969, "600 K": 0.994}, "notes_on_the_results": {"cautions": ["In cell 6, some interpolated modes away from Γ are imaginary, and are left out."]}}, "minimum_thermal_conductivity": {"method": "Cahill and Pohl's formula, for comparison, with the speeds of sound from Voigt's averages of VASP's r²SCAN+rVV10 elastic constants. For those a learned potential proposed how the ions follow a strain.", "known_error": "For about 75 oxides and nitrides, the value at 300 K was a median 1.0 times the measured one, and 0.7 to 1.6 for eight in ten. Such cells' Young's moduli average about a fifth under the measured ones, so the speeds are probably a tenth low.", "longitudinal_and_transverse_speeds_km_per_s": [5.04, 2.71], "at_300_k_w_per_m_k": 0.93, "at_high_temperature_w_per_m_k": 1.0}, "thermodynamics": {"method": "Our harmonic sums over the same r²SCAN+rVV10 modes of our DFT code, at constant volume.", "known_error": "They weren't checked against measurements. They leave out anharmonicity, expansion, the glass transition and the configurational entropy.", "heat_capacity_j_per_g_k": {"100 K": 0.179, "150 K": 0.275, "200 K": 0.348, "250 K": 0.402, "300 K": 0.441, "400 K": 0.491, "500 K": 0.519, "600 K": 0.537}, "vibrational_entropy_at_300_k_j_per_k_and_mole_of_atoms": 19.7, "zero_point_energy_mev_per_atom": 67.6}, "vibrations": {"method": "Our sums over the same harmonic r²SCAN+rVV10 modes and Allen–Feldman diffusivities of our DFT code, with the cells pooled. A participation ratio is 1 where all atoms share a mode's energy equally.", "known_error": "They weren't checked against measurements. In four cells of various glasses, VASP's wavenumbers agreed within about 5 cm⁻¹ (root mean square). So small a cell describes the lowest band poorly, and overstates a localised mode's participation ratio.", "columns": ["per cent of the modes", "their mean diffusivity in mm²/s", "per cent of the conductivity at 300 K", "their mean participation ratio at Γ", "per cent of the infrared intensity at Γ, by the Born charges of every cell"], "by_wavenumber_per_cm": {"0 to 50": [1.6, 0.911, 5.2, 0.23, 0.2], "50 to 100": [6.5, 0.538, 12.6, 0.27, 0.9], "100 to 150": [9.0, 0.453, 14.4, 0.34, 1.9], "150 to 200": [9.4, 0.402, 13.0, 0.4, 3.7], "200 to 250": [9.4, 0.369, 11.5, 0.41, 6.3], "250 to 300": [8.8, 0.326, 9.0, 0.43, 10.2], "300 to 350": [7.8, 0.297, 6.9, 0.42, 11.4], "350 to 400": [7.2, 0.287, 5.8, 0.38, 14.6], "400 to 450": [7.3, 0.28, 5.3, 0.36, 11.9], "450 to 500": [6.9, 0.276, 4.6, 0.33, 10.5], "500 to 550": [5.7, 0.265, 3.3, 0.3, 8.2], "550 to 600": [4.7, 0.257, 2.4, 0.24, 6.1], "600 to 650": [3.6, 0.289, 1.9, 0.25, 5.1], "650 to 700": [3.5, 0.291, 1.7, 0.26, 3.3], "700 to 750": [3.6, 0.273, 1.4, 0.23, 2.4], "750 to 800": [3.0, 0.218, 0.8, 0.16, 1.6], "800 to 850": [1.5, 0.126, 0.2, 0.09, 1.2], "850 to 900": [0.4, 0.076, 0.0, 0.04, 0.4], "900 to 950": [0.1, 0.01, 0.0, 0.02, 0.0]}}, "dielectric_response": {"method": "Perturbation theory in r²SCAN+rVV10 by our DFT code, on a shifted 2×2×2 mesh, with the ions' part from the harmonic modes at Γ. One soft mode can dominate that part in a cell, so these are medians over every cell.", "known_error": "These weren't themselves checked against measurements. In 356 oxide cells both constants were a median 2% above those of a method in VASP, whose static constant erred by about 25% against measured oxides. That one was 1.6 to 1.8 times too high for five of nine films with much La or Zr, and only 0.4 to 0.6 of the four highest measured constants, those of Nb₂O₅, SrTa₂O₆, LaLuO₃ and a bismuth borate.", "electronic_dielectric_constant": 4.5, "static_dielectric_constant": 21.7, "mean_born_charges_e": {"Ge": 3.88, "O": -2.46, "Te": 4.29, "Zr": 5.17}}, "notes_on_the_results": {"remarks": ["1 of the 6 melts showed Bragg peaks at first, and ended amorphous only when cooled again, faster."]}, "run_times": ["r²SCAN+rVV10 relaxation, perturbation theory with a field and Allen–Feldman sums in our DFT code, 6 runs (99 to 102 atoms): 524 to 669 s each on 16 vCPUs (AMD EPYC)."]}